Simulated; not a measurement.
{"formula": "Y3Al5O12", "space_group": "Ia-3d", "property": "point defect", "of": {"defect": "Y on Al's site", "site": ["Al", "16a", 0, 0, 0]}, "method": {"name": "r²SCAN supercell at one k-point, searched from several starting structures in PBEsol, corrected for its size, and set against HSE06's band edges, with the energies of the states that are stable or nearly so from a larger supercell of 160 atoms", "program": "VASP 6.6.1, with our DFT code for the band edges and the permittivity, and pydefect 0.10.1 for the correction", "known_error": "This sort of defect wasn't checked systematically, but donors' levels deeper than 0.1 eV were 0.4 eV from measured ones on average, and anion vacancies' 0.6 eV; formation energies were 0.5 eV off for Schottky and Frenkel pairs, nearly all in halides, and a like calculation of neutral oxygen vacancies was 0.8 eV off; those tests had no larger supercell."}, "notes": ["O₂ is taken as no richer than at 1000 K and 1 bar, and all else is at 0 K.", "An electron that might trap itself beside it wasn't sought. Only the nearest neighbours are listed, so longer bonds may be left out. An element's sites are numbered in the order in which the structure lists them. HSE06 often makes so wide a gap too narrow, by a few tenths of an eV or, in the widest, by over 2 eV, so levels may lie further from one edge or both than is given, and one just inside the true gap may be missed. The edges' error also passes into the formation energies of charged states, and of those with a shallow or localised carrier.", "The remaining notes are on the crystal's structure and ground state.", "The gap in r²SCAN is typically 20 to 30% too narrow, by our tests."], "caution": "Some of these results are doubtful; see the notes after them.", "structure": {"cell": {"a": 12.01}, "sites": [["Y", "24c", 0.125, 0, 0.25], ["Al", "16a", 0, 0, 0], ["Al", "24d", 0.375, 0, 0.25], ["O", "96h", 0.0307, 0.0504, 0.6489]], "relaxed_in": "r²SCAN", "starting_structure": "a measured one from the Crystallography Open Database"}, "values": {"host_band_gap_eV": 6.25, "stable_charges": [0], "transition_levels": [], "formation_energy_with_fermi_level_at_valence_band_top_eV": {"0": 1.11}, "formation_energy_with_fermi_level_in_mid_gap_eV": 1.11, "growth_for_these_energies": {"favours_the_defect": "most", "chemical_potentials_from_elements_at_0_K_eV": {"Y": -1.4, "Al": -0.17}, "in_equilibrium_with": ["solid YAlO₃ from the Materials Project"]}, "opposite_growth": {"chemical_potentials_from_elements_at_0_K_eV": {"Y": -1.81, "Al": -0.02}, "in_equilibrium_with": ["solid Al₂O₃ from the Materials Project"], "adds_to_formation_energy_eV": 0.57}}, "ground_state": {"method": "r²SCAN", "program": "our DFT code", "energy_above_hull_meV_per_atom": 0, "magnetic_order": "none"}, "notes_on_the_results": {"notes": ["Charges from +2 to −2 were calculated, in a supercell of 80 atoms whose images lie 10.4 Å apart. There, at one mean-value k-point, away from Γ, VASP relaxed 34 defect structures with PBEsol, and then, with r²SCAN, the best at each charge that the defect held. A relaxation stops, often at its first step in the second functional, once it is predicted to gain under 4 meV more in the first or 8 meV in the second, and that gain is counted. One that runs out of steps may have up to 50 meV left. The size correction (after Kumagai and Oba) uses a static permittivity of 11.1. Each of two sites of Al had its own search through the charges. The numbers here are for the site Al1, on which the defect costs least in r²SCAN, to within 0.1 eV, in mid-gap.", "Aligned by the mean electrostatic potential, HSE06's valence-band top lies 0.84 eV below r²SCAN's, and its conduction-band bottom 0.31 eV above r²SCAN's, whose gap is 5.11 eV with the supercell's settings. Unless it is said below, a deep level stays put while those edges move, so its depth changes by that edge's shift.", "With r²SCAN, VASP also relaxed the states that are stable or nearly so in a larger supercell, of 160 atoms whose images lie 12.0 Å apart, and corrected them likewise. That changed their energies by +0.01 eV at +1 with the hole trapped and −0.06 eV at 0. The results include those changes, while the structures, the relaxation that follows a capture and any other state's energy are the first cell's. Counting from the valence-band top, the first cell alone gave (+1/0) at 0.83 eV. Not all of that is settled.", "At a charge of 0, it has 6 O at 2.19 Å, where Al had 6 O at 1.92 Å. At a charge of +1 the defect has the localised hole. 60% of its orbital is on one O, with 24% in all on two more O nearby. The first O's 2 bonds to Al, of 1.76 to 1.90 Å, lengthen by between 0.05 and 0.19 Å, and its 2 bonds to Y, of 2.31 to 2.42 Å, lengthen by between 0.07 and 0.13 Å.", "The following capture's numbers are only for information, and aren't settled, since the energy of one of its two charges isn't. At a charge of +1 the defect can capture an electron from the conduction-band bottom, which frees 5.49 eV. The atoms then move, by 2.4 amu^½ Å in mass-weighted distance, and give 1.37 eV to phonons, so the emission peaks at 4.13 eV. Of that relaxation, 0.40 eV is the correction for the cell's size, mostly for the ions' polarisation beyond it. The motion and its forces are only those within the cell. By the forces that set off that motion, the phonons' mean energy is 63 meV, and so the Huang–Rhys factor is 22. That makes the band 0.69 eV wide at half its height in the cold, and 0.75 eV at 300 K. The two states' parabolas cross 3.1 eV up, which is the classical barrier to capture without light. Any error in HSE06's gap passes into these energies.", "The levels on the other site are only for information, and are from r²SCAN's energies in the first supercell, counted from HSE06's valence-band top. On Al2 it costs 1.28 eV more in mid-gap, and has (+1/0) at 1.13 eV.", "A hole traps itself beside it by 0.76 eV, and in the perfect crystal by 0.69 eV, so the defect hardly binds it, and the energy and levels at a charge of +1 aren't counted.", "These numbers aren't settled, and are only for information. With the Fermi level at the valence-band top, the formation energy came out at 1.47 eV at a charge of +2 and 0.35 eV at +1. A localised carrier's energy is from an orbital of the distorted cell without it, and moves with its band edge from r²SCAN to HSE06. Counted from the valence-band top, the runs put the level (+1/0) at 0.76 eV."]}, "run_times": {"this_property": ["Our DFT code, r²SCAN single point (80 atoms, 3×3×3 k-mesh): 9 s on 16 vCPUs (AMD EPYC).", "Our DFT code, HSE06 single point with band energies (80 atoms, 2×2×2 k-mesh, bands at 1 k-point): 2.5 min on 32 vCPUs (AMD EPYC).", "Our DFT code, r²SCAN single point with band energies (80 atoms, 3×3×3 k-mesh, bands at 4 k-points): 14 s on 16 vCPUs (AMD EPYC).", "Our DFT code, r²SCAN DFPT Γ-point phonons, permittivity and Born charges with their ground state (80 atoms, 3×3×3 k-mesh, further k-points of its own for the field's response): 4.8 min on 16 vCPUs (AMD EPYC).", "pydefect, finite-size charge corrections, 39 runs: 2 to 5 s each on 4 vCPUs, summing to 92 s.", "Its runs, timed or not, include those on the perfect crystal, and any on an element, but not those behind its hull of competing phases."]}}